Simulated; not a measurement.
{"formula": "CsAu", "space_group": "Pm-3m", "property": "lattice thermal conductivity", "of": {"temperature_K": 300}, "method": {"name": "the phonons' Boltzmann equation with three-phonon, four-phonon and isotope scattering, and wave-like tunnelling between branches, on forces from r²SCAN", "program": "The DFT code, phono3py 4.13 and FourPhonon 1.3, with our own scripts for the force constants", "known_error": "In our tests near 300 K, some in PBEsol, crystals that were too anharmonic for this method or had imaginary modes came out at 0.3 to 4 times the measured value."}, "notes": ["Wavevectors q are in the reciprocal axes of the conventional cell.", "The values leave out spin–orbit coupling.", "The remaining notes are on the crystal's structure and ground state.", "A real form can lie above another if it is made at high pressure or temperature. DFT can also misrank two forms, as r²SCAN puts rutile above anatase, and hcp Co above bcc.", "In an intermetallic compound, boride, carbide or silicide of a transition metal, the gap in r²SCAN can be too wide as well as too narrow."], "caution": "Some of these results are doubtful; see the notes after them.", "structure": {"cell": {"a": 4.274}, "sites": [["Cs", "1a", 0, 0, 0], ["Au", "1b", 0.5, 0.5, 0.5]], "relaxed_in": "r²SCAN", "starting_structure": "a measured one from the Crystallography Open Database"}, "values": {"conductivity_W_per_m_K": null}, "ground_state": {"method": "r²SCAN", "program": "dft", "energy_above_hull_meV_per_atom": 6, "magnetic_order": "none"}, "notes_on_the_results": {"notes": ["The conductivity isn't settled, since in displacements as large as thermal motion's at 300 K the cubic forces are 34.1% of the harmonic ones, and we trust force constants of the lattice at rest only up to 30%. Its phonons' widths are on average 6.7% of their frequencies. The fitted force constants give no imaginary phonon.", "The solution itself came to 0.46 W/(m K), as a mean over directions. That and the figures below may be far off, and count as no values. In our tests, crystals that were too anharmonic mostly came out at 0.4 to 0.9 times their measured conductivities, but CuI at 4 times. The force constants were fitted to the forces in 72 randomly displaced supercells, with Born charges found by perturbation theory with r²SCAN.", "The heat capacity is 1.06 MJ/(m³ K). In displacements as large as classical thermal motion's, the cubic forces are 34% of the harmonic ones. The strongest bonds set that figure, which says little of a loosely held atom. Over all the modes, most of which carry little heat, the phonons' widths are on average 6.7% of their frequencies. Four-phonon collisions make 22% of the scattering of those that carry the heat.", "Half of the heat is carried by phonons below 26 cm⁻¹, and nine tenths below 52, in a spectrum that reaches 74. Half is carried by free paths of over 3.0 nm, in modes that hold 8.7% of the heat capacity. Half is carried by phonons that are faster than 0.86 km/s, and half by those that live longer than 3.4 ps. These medians follow whichever modes still carry the heat, so more scattering can raise them.", "By frequency, in steps of 10 cm⁻¹ from zero, the shares of the heat are 13, 18, 32, 19, 6 and 10%, with 3% above 60. By branch, counted from the lowest at each wavevector, they are 31, 24, 26, 10, 7 and 2%.", "These are the 8 modes with the largest shares of the heat on this mesh of 9,261 wavevectors, each with its number of equivalent wavevectors, its frequency, speed and lifetime, and their joint share: branch 3 at q = (1/21, 0, 0), ×6, 7 cm⁻¹, 1.7 km/s, 82 ps, 3.7%; branch 3 at q = (1/21, 1/21, 0), ×12, 10 cm⁻¹, 1.9 km/s, 19 ps, 1.7%; branch 3 at q = (2/21, 1/21, 0), ×24, 15 cm⁻¹, 1.8 km/s, 12 ps, 1.5%; branch 1 at q = (1/21, 1/21, 0), ×12, 5 cm⁻¹, 0.89 km/s, 54 ps, 1.1%; branch 3 at q = (2/21, 0, 0), ×6, 13 cm⁻¹, 1.6 km/s, 38 ps, 1.1%; branch 3 at q = (2/21, 1/21, 1/21), ×24, 17 cm⁻¹, 1.8 km/s, 8.5 ps, 1.1%; branch 3 at q = (1/7, 1/21, 0), ×24, 20 cm⁻¹, 1.6 km/s, 9.8 ps, 0.9%; branch 2 at q = (1/21, 0, 0), ×6, 4 cm⁻¹, 1.2 km/s, 43 ps, 0.8%. The modes nearest Γ also stand for the longer waves that the mesh misses, so their shares, and those of the lowest frequencies, depend on the mesh. The four-phonon rates are sampled at random, so the lifetime and share of a mode that is scattered mostly that way can be far off.", "It would be 31% higher without four-phonon scattering, the same with one isotope of each element, and the same by relaxation times. Tunnelling between modes gives 8% of it, or 0.03 W/(m K), which is left out of the shares of the heat above. Our own correction for the longest sound waves, which phono3py's mesh samples poorly, gives 4% of the conductivity. In grains of 100 nm, whose walls scatter every phonon, it is 0.42 W/(m K), or 91% as much. That includes 0.04 W/(m K) of tunnelling, which was calculated again with the walls' scattering added to the modes' widths. Of the heat in those grains, tunnelling aside, half is carried below 27 cm⁻¹ and nine tenths below 53, and the lowest three branches carry 79%. Tunnelling isn't calculated again for the mean values without four-phonon scattering and with one isotope of each element, but is held at 0.03 W/(m K).", "By the fitted force constants, the lowest optical mode at Γ is 57 cm⁻¹, with 60% of its kinetic energy on Cs and 40% on Au; and the lowest mode of the waves that double the cell, at M, is 21 cm⁻¹, with 82% of its kinetic energy on Au and 18% on Cs. Under 40 cm⁻¹ the fit can be off by tens of cm⁻¹, and can hide a weak instability. A mode can be low because its atoms are heavy, so these shares needn't show which atom is held most loosely.", "At 300 K its phonons are strongly damped. Heat then also shifts their frequencies, which is left out, and can change the value by a third or more.", "A separate calculation of its harmonic spectrum, by frozen waves, found no imaginary mode at its own wavevectors.", "The remaining notes are on the crystal's structure and ground state.", "The crystal lies 6 meV per atom above another structure of this formula, one from Alexandria in space group Cmcm."]}, "run_times": {"this_property": ["Drawing of randomly displaced supercells: 1 s on 4 vCPUs (AMD EPYC).", "r²SCAN single point, 16 runs: from 9 s (28 atoms, 9 k-points) to 20 s (30 atoms, 18 k-points) on 16 vCPUs (AMD EPYC), summing to 3.5 min.", "r²SCAN single point, 60 runs: from 13 s (18 atoms, 2×2×2 k-mesh) to 37 s (32 atoms, 6 k-points) on 4 vCPUs (AMD EPYC), summing to 24 min.", "r²SCAN DFPT permittivity and Born charges with their ground state (2 atoms, 256 k-points, further k-points of its own for the field's response): 23 s on 4 vCPUs (AMD EPYC).", "phono3py and FourPhonon, phonon Boltzmann transport with three-phonon scattering and randomly sampled four-phonon processes, after a fit of force constants to given forces (2 atoms, 9,261 three-phonon q-points): 3.0 min on 16 vCPUs (AMD EPYC).", "Together these used 3.3 vCPU-hours."]}}